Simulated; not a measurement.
{"formula": "TlAgTe", "space_group": "Pnma", "property": "lattice thermal conductivity", "of": {"temperature_K": 600}, "method": {"name": "the phonons' Boltzmann equation with three-phonon, four-phonon and isotope scattering, and wave-like tunnelling between branches, on forces from r²SCAN+rVV10", "program": "The DFT code, phono3py 4.13 and FourPhonon 1.3, with our own scripts for the force constants", "known_error": "In our tests near 300 K, some in PBEsol, crystals that were too anharmonic for this method or had imaginary modes came out at 0.3 to 4 times the measured value."}, "notes": ["Wavevectors q are in the reciprocal axes of the conventional cell.", "The vibrations are calculated without spin–orbit coupling, which can shift them with such heavy atoms.", "The remaining notes are on the crystal's structure and ground state.", "r²SCAN+rVV10 puts Cu's and Ag's filled d levels too high, so such a compound's gap is typically 0.6 to 1.1 eV too narrow, and can close.", "With spin–orbit coupling a gap in r²SCAN+rVV10 is usually too narrow, so it needn't be nearer the real one than the gap without."], "caution": "Some of these results are doubtful; see the notes after them.", "structure": {"cell": {"a": 8.696, "b": 4.885, "c": 7.823}, "sites": [["Tl", "4c", 0.0144, 0.25, 0.1761], ["Ag", "4c", 0.335, 0.25, 0.916], ["Te", "4c", 0.1842, 0.25, 0.6013]], "relaxed_in": "r²SCAN+rVV10", "starting_structure": "a measured one from the Crystallography Open Database"}, "values": {"conductivity_W_per_m_K": null}, "ground_state": {"method": "r²SCAN+rVV10", "program": "dft", "energy_above_hull_meV_per_atom": 0, "magnetic_order": "none"}, "notes_on_the_results": {"notes": ["The conductivity isn't settled, since in displacements as large as thermal motion's at 600 K the cubic forces are 44.0% of the harmonic ones, and we trust force constants of the lattice at rest only up to 30%. The fitted force constants give no imaginary phonon.", "Its phonons' widths are on average 47.3% of their frequencies, counting none as over 100%, where we trust this perturbation theory only up to 8%. Without four-phonon scattering, whose calculated rates are unsure once they are so high, the mean width would be 21.0%. The solution itself came to 0.19 W/(m K), as a mean over directions. That and the figures below may be far off, and count as no values. In our tests, crystals that were too anharmonic mostly came out at 0.4 to 0.9 times their measured conductivities, but CuI at 4 times. The force constants were fitted to the forces in 118 randomly displaced supercells, with Born charges found by perturbation theory with r²SCAN.", "By direction, the solution came to 0.15 W/(m K) along a, 0.23 along b and 0.20 along c.", "The heat capacity is 1.49 MJ/(m³ K). In displacements as large as classical thermal motion's, the cubic forces are 44% of the harmonic ones. The strongest bonds set that figure, which says little of a loosely held atom. Over all the modes, most of which carry little heat, the phonons' widths are on average 47.3% of their frequencies, and would be 21.0% without four-phonon scattering. Four-phonon collisions make 45% of the scattering of those that carry the heat.", "Half of the heat is carried by phonons below 17 cm⁻¹, and nine tenths below 76, in a spectrum that reaches 142 and whose widest gap runs from 98 to 110. Half is carried by free paths of over 1.7 nm, in modes that hold 0.80% of the heat capacity. Half is carried by phonons that are faster than 1.0 km/s, and half by those that live longer than 1.5 ps. These medians follow whichever modes still carry the heat, so more scattering can raise them.", "By frequency, in steps of 10 cm⁻¹ from zero, the shares of the heat are 23, 34, 14, 7, 6, 2, 2, 2, 3 and 1%, with 5% above 100. By branch, counted from the lowest at each wavevector, the first 6 carry 25, 30, 11, 4, 1 and 1%, and the other 30 together 28%.", "These are the 8 modes with the largest shares of the heat on this mesh of 637 wavevectors, each with its number of equivalent wavevectors, its frequency, speed and lifetime, and their joint share: branch 2 at q = (0, 1/13, 0), ×2, 8 cm⁻¹, 1.4 km/s, 14 ps, 3.3%; branch 2 at q = (0, 0, 1/7), ×2, 9 cm⁻¹, 1.4 km/s, 11 ps, 2.9%; branch 2 at q = (1/7, 0, 0), ×2, 7 cm⁻¹, 1.2 km/s, 14 ps, 2.4%; branch 2 at q = (1/7, 1/13, 1/7), ×8, 11 cm⁻¹, 1.1 km/s, 4.6 ps, 2.3%; branch 1 at q = (0, 1/13, 0), ×2, 6 cm⁻¹, 1.2 km/s, 14 ps, 2.2%; branch 2 at q = (1/7, 0, 1/7), ×4, 11 cm⁻¹, 1.2 km/s, 6.4 ps, 2.2%; branch 3 at q = (1/7, 0, 0), ×2, 13 cm⁻¹, 2.4 km/s, 3.0 ps, 2.2%; branch 2 at q = (1/7, 1/13, 0), ×4, 10 cm⁻¹, 1.3 km/s, 6.2 ps, 2.1%. The modes nearest Γ also stand for the longer waves that the mesh misses, so their shares, and those of the lowest frequencies, depend on the mesh. The four-phonon rates are sampled at random, so the lifetime and share of a mode that is scattered mostly that way can be far off.", "It would be 38% higher without four-phonon scattering, the same with one isotope of each element, and the same by relaxation times, which treat every collision as resisting the flow. Tunnelling between modes gives 71% of it, or 0.14 W/(m K), which is left out of the shares of the heat above. Our own correction for the longest sound waves, which phono3py's mesh samples poorly, gives 4% of the conductivity. In grains of 100 nm, whose walls scatter every phonon, it is 0.19 W/(m K), or 100% as much. That includes 0.14 W/(m K) of tunnelling, which was calculated again with the walls' scattering added to the modes' widths. Of the heat in those grains, tunnelling aside, half is carried below 18 cm⁻¹ and nine tenths below 78, and the lowest three branches carry 64%. With tunnelling, the conductivity within such a grain is 0.14 W/(m K) along a, 0.23 along b and 0.20 along c. Tunnelling isn't calculated again for the mean values without four-phonon scattering and with one isotope of each element, but is held at 0.14 W/(m K).", "By the fitted force constants, the lowest optical mode at Γ is 22 cm⁻¹, moving the atoms mostly along a, with 57% of its kinetic energy on Ag and 33% on Tl; and the lowest mode of the waves that double the cell, at q = (1/2, 0, 0), is 19 cm⁻¹, moving the atoms mostly along b, with 58% of its kinetic energy on Tl, 23% on Ag and 19% on Te. Under 40 cm⁻¹ the fit can be off by tens of cm⁻¹, and can hide a weak instability. A mode can be low because its atoms are heavy, so these shares needn't show which atom is held most loosely.", "At 600 K its phonons are strongly damped. Heat then also shifts their frequencies, which is left out, and can change the value by a third or more.", "A separate calculation of its harmonic spectrum, by frozen waves, found no imaginary mode at its own wavevectors."]}, "run_times": {"this_property": ["Drawing of randomly displaced supercells: 1 s on 4 vCPUs (Intel Xeon).", "r²SCAN+rVV10 single point, 122 runs: from 8 s (36 atoms, 8 k-points) to 39 s (60 atoms, 2×2×2 k-mesh) on 16 vCPUs, summing to 35 min.", "r²SCAN DFPT permittivity and Born charges with their ground state (12 atoms, 72 k-points, 270-point k-mesh for the density and further k-points of its own for the field's response): 2.7 min on 16 vCPUs (AMD EPYC).", "phono3py and FourPhonon, phonon Boltzmann transport with three-phonon scattering and randomly sampled four-phonon processes, after a fit of force constants to given forces (12 atoms, 637 three-phonon q-points): 4.6 min on 16 vCPUs (AMD EPYC).", "Together these used 11 vCPU-hours."]}}